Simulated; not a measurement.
{"formula": "NaLiSn2Br6", "space_group": "R3", "property": "band gap", "method": {"name": "HSE06, without phonons or spin–orbit coupling, but for the values that name the coupling", "program": "dft", "known_error": "In our tests on 31 oxides and halides of Zn, Cd, Ga, In, Ge, Sn or Sb, HSE06's gap was nearly always narrower than the measured one, by 0.55 eV on average."}, "notes": ["HSE06's band edges were sought on its k-mesh, at points where the ground state's bands lie at or near their edges, and where its own levels pointed to a narrower gap. So a place that symmetry doesn't fix is usually taken from those bands, and is only rough.", "The change that spin–orbit coupling makes to the gap is from HSE06 made self-consistent with it.", "If this is a halide perovskite, its gap with the coupling is far too narrow: in our tests by 0.5 eV with germanium, and in static cubic cells by 1.1 to 2.1 with tin and 1.5 with lead.", "Coordinates of k are in the reciprocal axes of the conventional cell."], "values": {"band_gap_eV": 3.36, "gap_type": "indirect", "valence_top_at": "Γ", "conduction_bottom_at": "near k = (0.32, −0.3, 0.49)", "least_direct_gap_eV": 3.47, "least_direct_gap_at": "Γ", "band_gap_with_spin_orbit_eV": 3.19, "gap_type_with_spin_orbit": "indirect, but nearly direct", "least_direct_gap_with_spin_orbit_eV": 3.21}, "structure": {"cell": {"a": 7.388, "c": 19.436}, "sites": [["Na", "3a", 0, 0, 0], ["Li", "3a", 0, 0, 0.4994], ["Sn", "3a", 0, 0, 0.3104], ["Sn", "3a", 0, 0, 0.811], ["Br", "9b", 0.0576, 0.3407, 0.5678], ["Br", "9b", 0.0619, 0.7007, 0.0715]], "relaxed_in": "r²SCAN+rVV10", "starting_structure": "a calculated one from the Alexandria database"}, "ground_state": {"method": "r²SCAN+rVV10", "program": "dft", "energy_above_hull_meV_per_atom": 33, "band_gap_eV": 2.94, "band_gap_with_spin_orbit_eV": 2.77, "magnetic_order": "none"}, "run_times": {"this_property": ["HSE06 single point with band energies, 2 runs (10 atoms): 29 s (16 k-points, bands at 3 k-points) and 44 s (3×3×3 k-mesh, bands at 2 k-points) on 16 vCPUs (Intel Xeon).", "HSE06+SOC single point with band energies (10 atoms, 16 k-points, bands at 3 k-points): 1.9 min on 16 vCPUs (AMD EPYC).", "Together these used 49 vCPU-minutes."]}}